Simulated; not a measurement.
{"formula": "Cs2Mg2SnTe4", "space_group": "C2/m", "property": "band gap", "method": {"name": "HSE06, without phonons or spin–orbit coupling, but for the values that name the coupling", "program": "dft", "known_error": "In our tests on 150 semiconductors to which it gave 1 to 4 eV, HSE06 missed the measured gap by 0.3 eV on average, and was up to about 1 eV too narrow in ionic ones."}, "notes": ["HSE06's band edges were sought on its k-mesh, at points where the ground state's bands lie at or near their edges, and where its own levels pointed to a narrower gap. So a place that symmetry doesn't fix is usually taken from those bands, and is only rough.", "The change that spin–orbit coupling makes to the gap is from HSE06 made self-consistent with it.", "In our tests on 16 gaps under 4 eV, HSE06 with the coupling was 0.2 eV narrower than measured on average, and it can be 1 eV narrower in an ionic crystal.", "Coordinates of k are in the reciprocal axes of the conventional cell."], "values": {"band_gap_eV": 1.74, "gap_type": "indirect", "valence_top_at": "near k = (1, 0.2, −0.5)", "conduction_bottom_at": "zone-boundary point k = (0, 0, 0.5)", "least_direct_gap_eV": 1.97, "least_direct_gap_at": "near k = (0, 0.16, 0.5)", "band_gap_with_spin_orbit_eV": 1.69, "least_direct_gap_with_spin_orbit_eV": 1.92}, "structure": {"cell": {"a": 17.192, "b": 4.647, "c": 8.923, "beta": 108.39}, "sites": [["Cs", "4i", 0.1273, 0, 0.5418], ["Mg", "4i", 0.3293, 0, 0.0217], ["Sn", "2a", 0, 0, 0], ["Te", "4i", 0.2029, 0, 0.1698], ["Te", "4i", 0.4819, 0, 0.2369]], "relaxed_in": "r²SCAN+rVV10", "starting_structure": "a calculated one from the Alexandria database"}, "ground_state": {"method": "r²SCAN+rVV10", "program": "dft", "energy_above_hull_meV_per_atom": 34, "band_gap_eV": 1.44, "band_gap_with_spin_orbit_eV": 1.4, "magnetic_order": "none"}, "run_times": {"this_property": ["HSE06 single point with band energies, 2 runs (9 atoms): 15 s (60 k-points, bands at 5 k-points) and 16 s (12 k-points, bands at 3 k-points) on 16 vCPUs.", "HSE06+SOC single point with band energies (9 atoms, 12 k-points, bands at 3 k-points): 87 s on 16 vCPUs (Intel Xeon).", "Together these used 31 vCPU-minutes."]}}